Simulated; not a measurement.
{"formula": "Sn", "space_group": "Fd-3m", "property": "a first look at the phonon spectrum and its stability", "method": {"name": "harmonic phonons in a learned potential, starting from the crystal as relaxed in r²SCAN", "program": "the learned potential PET-OMat", "settings": {"potential": "PET-OMat"}, "run_in": "PET-OMat", "by_quantity": ["standard entropy: PET-OMat, harmonic, on a structure that the potential relaxed and DFT didn't, at 298 K", "heat capacity: PET-OMat, harmonic, at constant volume, on a structure that the potential relaxed and DFT didn't, at 298 K", "highest phonon at Γ without LO–TO splitting: PET-OMat, harmonic, on a structure that the potential relaxed and DFT didn't"], "in_general": "The potential, and not DFT, relaxes the crystal. Force constants come from moving each atom in a supercell. A potential has no electric fields or spins, so the LO–TO splitting is missing. In PET-MAD, 14 of 217 non-magnetic crystals known at room temperature have imaginary modes, and nine in ten of the stable ones' entropies lie within 8% of measured ones (CRC Handbook; Robie and Hemingway, 1995). The potential gives the forces, and no DFT is run. Our own scripts relax the crystal, and find the force constants and frequencies at the calculated wavevectors. phonopy interpolates, and the scripts sum over its modes."}, "notes": ["Dispersion: every mode's frequency in cm⁻¹ along three lines from Γ, in the reciprocal axes of the conventional cell, up to the wave that doubles the primitive cell. A point with * is interpolated."], "structure": {"origin_choice": 2, "cell": {"a": 6.566}, "sites": [["Sn", "8a", 0.125, 0.125, 0.125]], "relaxed_in": "r²SCAN", "starting_structure": "a measured one from the Crystallography Open Database"}, "values": {"has_no_imaginary_phonon_by_a_learned_potential": true, "lowest_optical_phonon_at_Γ_(negative_if_imaginary)_by_a_learned_potential_in_cm⁻¹": 178, "highest_phonon_at_Γ_without_the_LO_shift_by_a_learned_potential_in_cm⁻¹": 178, "lowest_phonon_among_the_waves_that_double_the_cell_(negative_if_imaginary)_by_a_learned_potential_in_cm⁻¹": 19, "most_imaginary_phonon_(negative_or_0_if_there_is_none)_by_a_learned_potential_in_cm⁻¹": 0, "top_of_the_phonon_spectrum_by_a_learned_potential_in_cm⁻¹": 178, "mean_phonon_frequency_by_a_learned_potential_in_cm⁻¹": 111, "ratio_of_the_lowest_phonon_gap's_upper_edge_to_its_lower_(1_if_there_is_no_gap)_by_a_learned_potential": 1, "zero-point_energy_by_a_learned_potential_in_meV_per_atom": 20.6, "vibrational_entropy_at_298_K_by_a_learned_potential_in_J/(K·mol_of_atoms)": 46.0, "harmonic_heat_capacity_at_298_K_by_a_learned_potential_in_J/(K·mol_of_atoms)": 24.2}, "notes_on_the_results": {"notes": ["Harmonic phonons in the learned potential PET-OMat, which learned PBE, from moving each atom in a supercell at least 23 Å across. The potential itself relaxed the crystal, to 36.81 Å³ per atom, and every value here is for that structure, which DFT didn't relax.", "Stability: no mode is imaginary at the wavevectors that were calculated, and the interpolation finds none between them, though it can miss a weak instability to a uniform strain.", "At Γ the optical modes are at 178 (×3) cm⁻¹. No mode elsewhere is higher.", "On the zone's boundary, where a wave doubles the cell, the lowest mode at each point is 19 cm⁻¹ at L and 25 cm⁻¹ at X. The softest moves the atoms mostly across the wavevector.", "The spectrum has no gap wider than 6 cm⁻¹.", "The mean frequency is 111 cm⁻¹. At 298 K the root-mean-square displacement along one axis is 0.144 Å.", "The zero-point energy is 20.6 meV per atom, and the vibrational free energy, with it, is −63 meV per atom at 298 K, −237 at 600 K and −527 at 1000 K. At 298 K the entropy is 46.0 and the heat capacity at constant volume 24.2 J/(K·mol of atoms), which is 97% of 3R. These leave out anharmonicity, thermal expansion and any part of the electrons or spins.", "Along (ζ, 0, 0), ζ = 0: 0 (×3), 178 (×3); ζ = 1/4*: 24 (×2), 37, 174 (×2), 178; ζ = 1/2: 34 (×2), 74, 168 (×2), 175; ζ = 3/4*: 28 (×2), 108, 162, 166 (×2); ζ = 1: 25 (×2), 140 (×2), 165 (×2).", "Along (ζ, ζ, 0), ζ = 0: as above; ζ = 1/4: 23, 34, 54, 172, 174, 175; ζ = 1/2: 33, 53, 93, 150, 169, 172; ζ = 3/4: 30, 53, 125, 131, 166, 170; ζ = 1: 25 (×2), 140 (×2), 165 (×2).", "Along (ζ, ζ, ζ), ζ = 0: as above; ζ = 1/8*: 16 (×2), 37, 175, 176 (×2); ζ = 1/4*: 23 (×2), 73, 169, 174 (×2); ζ = 3/8*: 21 (×2), 105, 158, 172 (×2); ζ = 1/2: 19 (×2), 128, 142, 172 (×2)."]}, "run_times": {"this_calculation": ["The learned potential PET-OMat, relaxation, and finite-displacement phonons in a supercell (256 atoms, 12 displacements): 18 s on 4 vCPUs (AMD EPYC).", "phonopy, phonon spectrum and thermal properties from given force constants (2 atoms): 2 s on 4 vCPUs (AMD EPYC).", "phonopy, phonon dispersion from given force constants (2 atoms): 2 s on 4 vCPUs (AMD EPYC).", "Together these used 88 vCPU-seconds."]}}